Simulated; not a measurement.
{"formula": "CsRb2AgS2", "space_group": "Pnnm", "property": "electric field gradients and quadrupole couplings", "method": {"name": "r²SCAN+rVV10", "program": "dft", "known_error": "In our tests on 74 crystals, 83 quadrupole couplings of various elements lay typically 10% from the measured ones, and within 25% four times in five, though small ones can be far off."}, "notes": ["The gradients are for atoms at rest. Vzz is the tensor's principal value of largest size. A coupling is the size of eQVzz/h, for the isotope's tabulated quadrupole moment Q (Stone, IAEA, INDC(NDS)-0833, 2021).", "The remaining notes are on the crystal's structure and ground state.", "r²SCAN+rVV10 puts Cu's and Ag's filled d levels too high, so such a compound's gap is typically 0.6 to 1.1 eV too narrow, and can close."], "structure": {"cell": {"a": 8.245, "b": 8.242, "c": 5.927}, "sites": [["Cs", "2a", 0, 0, 0], ["Rb", "4g", 0.3844, 0.2396, 0], ["Ag", "2c", 0, 0.5, 0], ["S", "4g", 0.2541, 0.6257, 0]], "relaxed_in": "r²SCAN+rVV10", "starting_structure": "a calculated one from the Alexandria database"}, "values": {"sites": {"Cs": {"Vzz_1e21_V_per_m2": 5.64, "asymmetry": 0.28, "isotope": "133Cs", "quadrupole_coupling_size_MHz": 0.468, "highest_NQR_line_MHz": 0.099}, "Rb": {"Vzz_1e21_V_per_m2": -2.65, "asymmetry": 0.39, "Vzz_axis": "along c", "isotope": "87Rb", "quadrupole_coupling_size_MHz": 8.55, "highest_NQR_line_MHz": 4.38}, "Ag": {"Vzz_1e21_V_per_m2": -25.4, "asymmetry": 0.02}, "S": {"Vzz_1e21_V_per_m2": 7.35, "asymmetry": 0.02, "isotope": "33S", "quadrupole_coupling_size_MHz": 12.3, "highest_NQR_line_MHz": 6.16}}}, "ground_state": {"method": "r²SCAN+rVV10", "program": "dft", "energy_above_hull_meV_per_atom": 0, "magnetic_order": "none"}, "run_times": {"this_property": ["r²SCAN+rVV10 single point with electric field gradients (12 atoms, 120 k-points): 38 s on 4 vCPUs (Intel Xeon)."]}}